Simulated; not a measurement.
{"formula": "Mg2MnVO6", "space_group": "P1", "property": "refractive index and optical absorption", "method": {"name": "r²SCAN+U by independent particles, moved to HSE06's gap, without excitons, local fields, phonons or spin–orbit coupling", "program": "dft", "known_error": "We have no test on magnets, and in our tests on 54 other crystals with direct gaps over 1.2 eV, it missed the refractive index measured below the gap by 3% on average."}, "notes": ["The onsets share the error of HSE06's gap. In our tests on 44 magnetic insulators of 3d metals, HSE06 missed the measured gap, mostly an edge of absorption, by 0.7 eV on average, and was usually too wide.", "Coordinates of k are in the reciprocal axes of the conventional cell.", "The remaining notes are on the crystal's structure and ground state.", "In our tests on oxides, the gap in r²SCAN with a U missed measured ones by 0.5 eV on average, and was about as often too wide as too narrow.", "r²SCAN+U can choose the wrong magnetic order, or give one to a crystal that really has none."], "caution": "Some of these results are doubtful; see the notes after them.", "structure": {"cell": {"a": 4.976, "b": 5.048, "c": 5.34, "alpha": 61.93, "beta": 89.47, "gamma": 61.19}, "sites": [["Mg", "1a", 0, 0, 0], ["Mg", "1a", 0.4945, 0.0168, 0.481], ["Mn", "1a", 0.7825, 0.4374, 0.3543], ["V", "1a", 0.2833, 0.4253, 0.8536], ["O", "1a", 0.0752, 0.5157, 0.1649], ["O", "1a", 0.2091, 0.8578, 0.6983], ["O", "1a", 0.3985, 0.9539, 0.1469], ["O", "1a", 0.5623, 0.2689, 0.6623], ["O", "1a", 0.6871, 0.2479, 0.1703], ["O", "1a", 0.9304, 0.5189, 0.6602]], "relaxed_in": "r²SCAN+U (U = 1.7 eV on Mn and 1 eV on V)", "starting_structure": "a calculated one from the Alexandria database"}, "values": {"refractive_index_at_long_wavelengths": 2.46, "electronic_permittivity": 6.05, "refractive_index_at_589_nm": 3.05, "refractive_index_at_589_nm_by_polarisation": {"at 28° from a": 2.72, "at 40° from c": 2.83, "at 55° from b": 3.55}, "birefringence_at_long_wavelengths": 0.287, "birefringence_at_589_nm": 0.825, "abbe_number": null, "onset_of_direct_absorption_at_1_per_μm_eV": 1.96, "onset_above_band_gap_eV": 0.19, "onset_of_direct_absorption_at_10_per_μm_eV": 2.19, "direct_absorption_at_589_nm_per_μm": 6.0, "efficiency_of_an_ideal_solar_cell_0.5_μm_thick_by_direct_absorption_percent": 20.7}, "ground_state": {"method": "r²SCAN+U", "program": "dft", "energy_above_hull_meV_per_atom": 96, "magnetic_order": "ferromagnetic"}, "notes_on_the_results": {"notes": ["Every transition is moved up by 1.16 eV, which makes the least direct gap 1.94 eV, as in HSE06. The band gap in HSE06 is 1.77 eV, and without phonons nothing is absorbed between the two.", "The transition across r²SCAN+U's least direct gap, at a point near k = (−0.17, 0.39, 0.04), is weak: its Kane energy 2|p|²/m is 0.05 eV, as a mean over polarisations. No transition at that point up to 3.0 eV higher has a mean Kane energy of 1 eV.", "Some polarisation reaches 1 per μm at 1.94 eV, and at 2.05 eV all of them do, a spread of 0.11 eV. The first polarisation lies at 32° from b and the last at 34° from a, 77° apart.", "Up to 9 eV, the mean ε₂, smoothed by 0.1 eV, has peaks of 5.1 at 2.9 eV and 6.2 at 4.8 eV.", "Light of 589 nm lies above the direct gap, so the index there is the real part of a complex one, which we haven't tested and which can change fast with the wavelength. The mean index doesn't rise from 656 nm to 486, where it is 2.84 and 2.72, so it has no Abbe number.", "Sunlight (AM1.5G) offers 20.5 mA/cm² above the band gap of 1.77 eV, of which a film 500 nm thick on a mirror, with no reflection at its front, absorbs 15.4 by direct transitions. With only the radiative loss of a perfect absorber with that gap, a film's efficiency would be 20.7%. That is as uncertain as the absorption near the edge.", "The shift exceeds the gap that it corrects, so the strength of the absorption near the edge is uncertain. Where that absorption is strong, the index is uncertain too, even at long wavelengths. In a magnet one shift for all transitions is crude, and those within an ion's own shell, which colour many such crystals, are missing."]}, "run_times": {"this_property": ["HSE06 single point with band energies (10 atoms, 80 k-points, bands at 7 k-points, spin-polarised): 26 s on 16 vCPUs (AMD EPYC).", "r²SCAN+U single point with independent-particle optics (10 atoms, 448 k-points, 79 bands, k·p interpolation between the k-points, spin-polarised): 76 s on 16 vCPUs (AMD EPYC).", "r²SCAN+U single point with independent-particle optics (10 atoms, 448 k-points, 1 k-point for the optics, 23 empty bands, spin-polarised): 63 s on 16 vCPUs (AMD EPYC).", "Together these used 44 vCPU-minutes."]}}